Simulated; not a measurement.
{"material": "amorphous Si₈₅C₁₅ at 2.364 g/cm³", "nominal_atomic_percent": {"C": 15.0, "Si": 85.0}, "how_its_cells_were_made": "Learned potentials (NEPs) cooled 6 melts of about 100 atoms (starting temperature 2800 to 3100 K) at 6.3 to 98 K/ps, at the stated density. Of several coolings of each, the amorphous one of lowest energy was annealed by the learned potential PET-MAD. The amorphous ones were 6 from the NEP fitted to PBEsol. VASP, in r²SCAN+rVV10 without spin, then relaxed each glass's atoms at 0 K. Springs hindered gas molecules from forming while it was hot. The density is an input. So fast a quench leaves far more dangling bonds than a real film has, and the composition may really crystallise or unmix.", "cell": "Number 1 of 6. One cell's values scatter about the glass's.", "atoms_in_the_cell": {"C": 15, "Si": 85}, "structure": {"method": "A learned potential's quench, last relaxed in r²SCAN+rVV10 by our DFT code.", "cubic_cell_side_angstrom": 12.172, "positions_angstrom": {"C": [[8.16, 8.55, 7.2], [1.15, 8.83, 4.5], [3.96, 8.95, 3.04], [5.98, 6.66, 6.33], [4.33, 11.64, 4.5], [5.59, 8.5, 8.77], [6.61, 9.29, 4.69], [3.21, 6.71, 7.83], [4.87, 3.98, 4.7], [8.77, 6.97, 4.78], [6.0, 11.11, 7.24], [3.91, 9.13, 6.15], [8.43, 10.49, 9.35], [3.38, 6.53, 4.71], [6.14, 6.58, 3.26]], "Si": [[5.59, 7.07, 10.06], [2.71, 5.87, 3.05], [5.28, 10.34, 5.6], [6.84, 0.68, 6.87], [7.99, 6.08, 3.31], [4.41, 1.98, 1.76], [9.19, 2.84, 8.56], [3.46, 1.0, 9.6], [7.36, 7.88, 5.74], [5.3, 7.39, 0.28], [7.31, 1.51, 9.04], [1.24, 10.64, 4.06], [3.9, 5.56, 9.22], [12.08, 0.98, 10.31], [12.1, 4.32, 9.02], [3.2, 11.76, 11.55], [11.38, 9.48, 7.7], [0.2, 5.94, 5.75], [1.6, 2.62, 9.86], [1.25, 9.86, 8.68], [8.2, 3.9, 4.35], [5.18, 5.91, 4.79], [9.68, 9.53, 10.49], [4.32, 9.43, 9.76], [6.23, 2.58, 4.95], [9.02, 0.46, 0.05], [10.38, 10.97, 1.15], [1.33, 8.24, 0.67], [7.02, 3.83, 0.68], [7.09, 9.63, 8.2], [9.3, 6.5, 1.18], [2.79, 4.42, 11.12], [2.52, 5.82, 6.25], [8.75, 11.88, 5.89], [4.45, 11.4, 8.37], [4.9, 3.25, 11.91], [8.21, 10.26, 4.27], [10.69, 2.04, 11.77], [2.65, 12.01, 5.39], [8.9, 7.14, 8.08], [11.57, 10.99, 11.27], [9.56, 2.42, 3.14], [0.08, 8.18, 2.97], [3.38, 10.77, 3.05], [5.47, 0.72, 3.59], [0.44, 6.49, 9.85], [11.94, 8.31, 5.74], [11.06, 4.27, 6.84], [1.75, 1.99, 5.17], [0.92, 1.48, 2.73], [3.36, 7.77, 1.67], [2.28, 7.82, 9.02], [3.04, 8.36, 4.64], [0.99, 5.99, 12.05], [4.7, 7.75, 7.25], [11.4, 2.88, 1.69], [11.75, 2.03, 6.25], [3.46, 3.64, 5.98], [2.74, 0.41, 1.55], [4.17, 4.01, 2.89], [5.31, 2.39, 9.76], [10.78, 7.84, 9.23], [10.19, 3.83, 10.43], [7.6, 11.81, 10.45], [6.77, 5.23, 7.4], [7.52, 5.98, 9.59], [9.03, 8.97, 0.6], [9.98, 8.41, 4.36], [0.39, 5.9, 3.36], [11.46, 5.24, 1.42], [5.83, 8.5, 3.15], [7.88, 1.66, 1.67], [4.86, 3.82, 7.97], [10.81, 1.08, 8.3], [2.84, 10.41, 7.11], [6.67, 9.42, 1.08], [10.36, 0.88, 4.7], [11.6, 11.81, 3.14], [9.69, 11.14, 7.94], [1.51, 10.04, 11.12], [9.0, 5.47, 6.1], [5.46, 10.71, 11.44], [5.7, 5.5, 1.74], [7.17, 11.7, 2.55], [8.56, 5.11, 11.51]]}}, "density": {"method": "It's an input.", "g_per_cm3": 2.36}, "pressure": {"method": "The static pressure at that density, in r²SCAN+rVV10 by our DFT code.", "known_error": "It was within 1.5 GPa of VASP's in 19 films. It depends on the quench, and isn't a prediction of a deposited film's stress.", "gpa": -4.4}, "thermal_conductivity": {"method": "Calculated by the harmonic theory of Allen and Feldman, in r²SCAN+rVV10 without spin, by our plane-wave PAW DFT code. That relaxed the cell's atoms again at its volume, to 0.003 eV/Å, and found its force constants by perturbation theory, at 500 eV and the k-point (¼, ¼, ¼). They were interpolated to 4×4×4 wavevectors. The long-ranged forces of the Born charges are left out in this cell, where the filled and empty levels at that k-point, which may be a defect's, lie within 0.5 eV, and the levels there are smeared by 0.05 eV. A mode's diffusivity sums its couplings to the others by the heat flux, and we gave that sum's delta function a Gaussian's standard deviation of 1.2 meV, which is four spacings of the lower half of the modes. The modes have Bose–Einstein statistics, and the structure is frozen at every temperature. Anharmonicity, the long free paths of sound waves, any electrons' heat and a film's interfaces are left out.", "known_error": "It failed its check, and can read far too low. For 17 films of silicon nitride, silicon and carbon at room temperature, it gave a median 0.7 of the measured value, and 0.4 to 1.0 for eight in ten. It told them apart no better than one constant does. Hydrogenated silicon came out at a third of the measured value, and a bulk diamond-like carbon at under a tenth. Three carbon films read 0.8 to 1.5 at room temperature, and 0.4 to 0.9 at 100 K.", "cautions": ["Some of these results are doubtful; see the notes after them."], "at_300_k_w_per_m_k": 0.735, "along_x_y_and_z_at_300_k_w_per_m_k": [0.739, 0.728, 0.738], "by_temperature_w_per_m_k": {"100 K": 0.421, "150 K": 0.568, "200 K": 0.653, "250 K": 0.704, "300 K": 0.735, "400 K": 0.77, "500 K": 0.788, "600 K": 0.797}, "notes_on_the_results": {"cautions": ["In this cell, halving or doubling the Gaussian changes the value at 300 K by 11%.", "In this cell, halving or doubling the Gaussian changes the value at 100 K by 19%."]}}, "run_times": ["r²SCAN+rVV10 relaxation, perturbation theory and Allen–Feldman sums in our DFT code (100 atoms): 720 s on 16 vCPUs (AMD EPYC)."]}